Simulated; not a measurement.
{"formula": "Er2Au", "space_group": "Pnma", "property": "electric field gradients and quadrupole couplings", "method": {"name": "r²SCAN", "program": "our DFT code", "known_error": "These runs use's own PAW data, which differ from the ground state's."}, "notes": ["The gradients are for atoms at rest. Vzz is the tensor's principal value of largest size. A coupling is the size of eQVzz/h, for the isotope's tabulated quadrupole moment Q (Stone, IAEA, INDC(NDS)-0833, 2021). A site's number counts its element's sites in the structure's order.", "Spin–orbit coupling is left out, which can move the gradients at and beside Au. In our tests it moved some heavy elements' by next to nothing, and Bi's in Bi₂Se₃ by over half.", "In our tests on five metals of lanthanides with 4f in the core, each relaxed in both codes, our DFT code's and VASP's gradients at atoms other than the lanthanide and Pt differed by up to a quarter, and small ones and their asymmetries by more.", "Any hyperfine field from the 4f moments of Er is left out.", "The remaining notes are on the crystal's structure and ground state.", "Er is calculated as trivalent, with its 4f electrons held in the core, so their moment and levels are left out. Its PAW file is pslibrary's, regenerated with an added f projector that was set by agreement with VASP.", "The ground state's values with spin–orbit coupling are our DFT code's without it, plus the changes that VASP finds in r²SCAN, since our DFT code can't add it with our PAW files that hold 4f electrons in the core."], "caution": "Some of these results are doubtful; see the notes after them.", "structure": {"cell": {"a": 7.007, "b": 4.893, "c": 8.777}, "sites": [["Er", "4c", 0.012, 0.25, 0.1752], ["Er", "4c", 0.1478, 0.25, 0.582], ["Au", "4c", 0.2429, 0.25, 0.9031]], "relaxed_in": "r²SCAN", "starting_structure": "a calculated one from the Materials Project"}, "values": {"sites": {"Er1": {"Vzz_1e21_V_per_m2": null}, "Er2": {"Vzz_1e21_V_per_m2": null}, "Au": {"Vzz_1e21_V_per_m2": -18.0, "asymmetry": 0.91, "Vzz_axis": "along b", "isotope": "197Au", "quadrupole_coupling_size_MHz": 238, "highest_NQR_line_MHz": 135}}}, "ground_state": {"method": "r²SCAN", "program": "our DFT code", "energy_above_hull_meV_per_atom": null, "magnetic_order_without_4f_moments": "none"}, "notes_on_the_results": {"notes": ["In 10²¹ V/m², Vzz comes out as −5.94 (asymmetry 0.29) at Er1 and +8.56 (asymmetry 0.77) at Er2. That isn't given as a value, since the 4f electrons are frozen as a round shell, which leaves out their own gradient.", "By Löwdin's projections in our DFT code, Au's d orbitals hold 9.47 electrons, and dxy + dx²−y² − (dxz + dyz)/2 − dz² is +0.01, with z along the axis of Vzz. These counts move charge from anions to cations, so they compare only between sites with like neighbours, and to about 0.03 electron. A positive imbalance makes Vzz more positive, but uneven p orbitals, which aren't counted, often outweigh it.", "The gradient at Au is less sure than the known error says. Those of linear gold(I) were 11 to 38% too small, and those of square-planar gold(III) up to 1.9 mm/s off, most of all where the measured one is near zero.", "Where the asymmetry is near 1, Vzz's sign and axis say little.", "The remaining notes are on the crystal's structure and ground state.", "We don't give the energy above the hull, which is in doubt."]}, "run_times": {"this_property": ["Our DFT code, r²SCAN single point with electric field gradients (12 atoms, 630 k-points): 1.8 min on 4 vCPUs (Intel Xeon).", "Our DFT code, r²SCAN single point with electric field gradients on a coarser k-mesh as a check (12 atoms, 280 k-points): 48 s on 4 vCPUs (Intel Xeon).", "Our DFT code, r²SCAN single point (12 atoms, 280 k-points): 51 s on 4 vCPUs (AMD EPYC).", "Together these used 14 vCPU-minutes."]}}